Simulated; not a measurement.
{"formula": "NaOsO4", "space_group": "I4_1/a", "property": "relaxed structure and formation energy", "method": {"name": "r²SCAN", "program": "dft", "known_error": "On oxides and halides in our tests, it missed measured formation enthalpies by 0.07 eV per atom and volumes by 1% on average. Its competing phases and elements may have used any of our builds. Put on one zero, their energies agreed within 0.13 meV per atom in nine of ten, but about one magnetic run in fifty ended in another state."}, "notes": ["A learned potential took the relaxation's first steps, and DFT finished it. No distortion of lower symmetry was looked for, except any that an order of spins or orbitals brings, so the crystal may be unstable against one.", "The values with spin–orbit coupling rest on a further run, with no atom moved and the spins started along c. All the others leave it out.", "The hull is built from a list of measured and predicted phases of these elements, in the same method. Most of those were relaxed by a learned potential and then loosely by DFT, which in a few left the potential's cell as it was.", "In our tests the cohesive energies of 22 transition metals missed by 0.4 eV per atom on average, and a compound carries its elements' errors in proportion.", "The formation energy is relative to bcc Na, hcp Os and O₂ molecules.", "Our list of phases has no other structure of this formula, so none was compared.", "r²SCAN can choose the wrong magnetic order, or give one to a crystal that really has none."], "caution": "Some of these results are doubtful; see the notes after them.", "values": {"formation_energy_eV_per_atom": -1.35, "energy_above_hull_meV_per_atom": 0, "cohesive_energy_eV_per_atom": 4.78, "band_gap_eV": 0.4, "gap_is_direct": false, "least_direct_gap_eV": 0.78, "density_g_per_cm3": 5.64, "volume_Å3_per_atom": 13.6, "magnetic_order": "antiferromagnetic", "kind_of_order_is_decided_in_this_method": true, "net_moment_μB_per_formula_unit": 0.0, "formation_energy_with_spin_orbit_eV_per_atom": -1.349, "band_gap_with_spin_orbit_eV": 0.4, "dimensions_of_bonding": 3, "is_polar": false, "nearest_neighbours_Å": {"Os–O": 1.74, "Na–O": 2.44}, "neighbours": {"Na": "8 O (4 at 2.44 and 4 at 2.60 Å) [NaO₈ triangular dodecahedron]", "Os": "4 O at 1.74 Å [OsO₄ tetrahedron, angles 105 to 119°]", "O": "1 Os at 1.74 Å and 2 Na at 2.44 and 2.60 Å"}, "shortest_distances_of_other_pairs_Å": {"Na–Os": 3.72, "Na–Na": 3.95, "Os–Os": 3.95}, "lowest_mixture_of_other_formulas": [{"formula": "Na2Os2O7", "space_group": "Imma", "share_of_atoms": 0.458, "formation_energy_eV_per_atom": -1.397, "structure_is_from": "Alexandria"}, {"formula": "Na2OsO5", "space_group": "Cc", "share_of_atoms": 0.333, "formation_energy_eV_per_atom": -1.409, "structure_is_from": "Alexandria"}, {"formula": "OsO4", "space_group": "C2/c", "share_of_atoms": 0.208, "formation_energy_eV_per_atom": -1.023, "structure_is_from": "the Materials Project"}], "energy_above_that_mixture_meV_per_atom": -27}, "structure": {"origin_choice": 2, "cell": {"a": 5.262, "c": 11.786}, "sites": [["Na", "4a", 0, 0.25, 0.125], ["Os", "4b", 0, 0.25, 0.625], ["O", "16f", 0.1545, 0.01, 0.7001]], "relaxed_in": "r²SCAN", "before_relaxation": {"source": "a calculated one, made by putting other elements into a structure from the Materials Project or the Crystallography Open Database and relaxing it with the learned potential PET-OMat", "space_group": "I4_1/a", "origin_choice": 2, "cell": {"a": 5.388, "c": 12.096}, "sites": [["Na", "4a", 0, 0.25, 0.125], ["Os", "4b", 0, 0.25, 0.625], ["O", "16f", 0.1487, 0.0123, 0.701]]}}, "notes_on_the_results": {"notes": ["Through its 8 O, Na shares edges with 4 Na, and corners with 8 Os. Through its 4 O, Os shares corners with 8 Na.", "The band gap is indirect, from the zone-boundary point k = (0.5, 0.5, 0) to Γ. The least direct gap lies at a point near k = (0.3, 0.19, 0.07). Here k is in the reciprocal axes of the conventional cell.", "In r²SCAN, a gap as narrow as this crystal's is often half the real one, or less."]}, "run_times": {"relaxation_and_ground_state": ["The learned potential PET-MAD, first guess at the structure, which DFT may not use (12 atoms): 12 s on 4 vCPUs (AMD EPYC).", "r²SCAN single point, 6 runs (12 atoms): from 9 s (75 k-points, spin-polarised) to 40 s (245 k-points, spin-polarised) on 4 vCPUs (Intel Xeon), summing to 2.2 min.", "r²SCAN single point, 5 runs (spin-polarised): from 8 s (12 atoms, 600 k-points) to 14 s (24 atoms, 128 k-points, light settings) on 16 vCPUs (AMD EPYC), summing to 53 s.", "r²SCAN relaxation, 2 runs (12 atoms, 245 k-points, spin-polarised): 16 s (7 steps) and 24 s (6 steps) on 16 vCPUs (Intel Xeon).", "r²SCAN single point with band energies, 2 runs (12 atoms, 245 k-points, spin-polarised): 9 s (bands at 23 k-points) and 11 s (bands at 127 k-points) on 16 vCPUs (AMD EPYC).", "r²SCAN single point with band energies (12 atoms, 75 k-points, bands at 11 k-points, spin-polarised): 17 s on 4 vCPUs (Intel Xeon).", "r²SCAN+SOC single point with band energies (12 atoms, 75 k-points, bands at 11 k-points): 7 s on 16 vCPUs (AMD EPYC).", "Together these used 43 vCPU-minutes."]}}